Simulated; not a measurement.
{"property": "hyperfine couplings of a paramagnetic defect, as ESR and ENDOR would see them", "host": "polar orthorhombic HfO₂", "formula": "HfO2", "defect": "C on a site of O", "symbol": "C_O", "charge": 1, "spin_S": "1/2", "lies_on": "site 2 of O's 2 kinds (4 Hf at a mean 2.18 Å in the crystal)", "method": "Every coupling is calculated by DFT, and not measured, in the plane-wave PAW program VASP 6.6.1 (a patched build), with the tensors as in Szász, Hornos, Marsman and Gali (Phys. Rev. B 88, 075202). Each is under its method's name: the screened hybrid HSE06; DD-PBE0, an unscreened hybrid with a share of 1/ε∞ = 0.212 of exact exchange (with ε∞ from r²SCAN in our DFT code); the meta-GGA r²SCAN; or the GGA PBEsol. With less exact exchange a trapped carrier tends to spread further. The cell has 144 sites, on r²SCAN's lattice from our DFT code, with the Γ point alone, a cutoff of 400 eV and the PAW files C, Hf_sv and O. The starting structure and the spin came from an earlier search over sites, shapes and spins, in r²SCAN and HSE06 in our DFT code. HSE06 relaxed it at that spin, aiming at forces under 0.05 eV/Å. Each method was then made self-consistent at that one structure and spin, from HSE06's orbitals. The contact term includes VASP's perturbative term for the core's polarisation at C and O, which VASP finds with a GGA's potential in every method. It leaves out the frozen core's polarisation at Hf. No quadrupole coupling is given for Hf, as the field gradient there depends too much on the PAW file or on spin–orbit coupling. The calculation is scalar-relativistic, with no spin–orbit coupling, and so has no g shift and no orbital term. It has no vibrations either. Nuclear spins, moments and abundances are from EasySpin's table, after Stone (IAEA INDC(NDS)-0658 and 0650).", "lab_check": "For nuclei other than transition-metal guests' own, the method passed its check against 73 measured couplings of 45 centres: HSE06's median error in a coupling's size was 7%, with 65 within 30%. DD-PBE0's was 7%, r²SCAN's 10% and PBEsol's 19%. HSE06's median error in 16 measured quadrupole couplings' sizes was 8%, and 58 of 71 centres had the point group of their source's model. Signs weren't checked, and many of the measured values were read from abstracts or from others' tables. Another 8 measured centres have no finished calculation.", "known_error": "In tests in HSE06 on a few centres, the largest coupling of the atom with the most spin changed by up to 7% in a cell twice as large (5 centres, in SiC, AlN, Si₃N₄ and HfO₂), by up to 3% with a higher cutoff and finer grids (9 centres), and by under 1% when relaxed further (10). In the first two of those tests, weaker couplings changed by up to 11% and 6%. All of those were at the Γ point. For five more centres in smaller cells of InGaZnO₄, In₂O₃ and ZnO, three of them at a mean-value point, the higher cutoff and finer grids changed none by over 4%. In narrower gaps the spin reaches further, and the errors are larger: for Se⁺ in Si, in PBEsol, 512 sites on a mesh changed the nearest Si's coupling by about 20%, and a weaker one by over a factor of two. Each PAW file was tested on a few small radicals or free ions, against all-electron X2C in PySCF in the same functional, with the coupling's operator by our own code. Each isotope below has VASP's error in a for the worst test with s-like spin, and for the worst with pure p or d spin, whose a comes from polarisation alone, where there was such a test. Those errors are percentages of the all-electron HSE06 value, and a positive one lies on the side away from zero. With p or d spin, much of r²SCAN's and PBEsol's difference from HSE06 in a is this error in the core's treatment, so b and the atoms' spins compare the functionals more fairly. The field gradients weren't tested in that way. Quadrupole couplings of B, Zn, Ga, Ge and In may be somewhat off. Searching 61 defects again, with three times the random moves, found a lower state at 7 of their 183 stable charges (4%).", "definitions": "Couplings are for H = S·A·I, with the state's whole spin S, and include the sign of the isotope's magnetic moment. The isotropic part a is the contact term. The axial part b is half of the dipolar principal value of largest size, so an axial tensor has a + 2b along its axis and a − b across it. At g = 2, 28.0 MHz splits a line by 1 mT. Vzz is the electric field gradient's principal value of largest size, and η is |Vxx − Vyy|/|Vzz|. In the methods other than HSE06, b and Vzz are from the principal values whose axes lie nearest to HSE06's. An atom's spin is the net spin, in electrons, of all the space that is nearer to it than to any other atom, so a vacancy's is shared among its neighbours. The parts by angular momentum are those within its PAW sphere, which misses much of a diffuse orbital and can take in some of a neighbour's. Places are in Å from the defect's middle. They and the axes are in the Cartesian frame of the primitive cell below. A small v is a vacancy.", "notes": ["In the search for starts this host's cell held electrons even around isovalent Zr, so a weakly held electron may be partly the host's own."], "structure_in_HSE06": {"in_words": "One C lies 0.45 Å from a 4-fold site of O, with 1 O at 1.44 Å and 4 Hf at 2.22 to 2.51 Å.", "atoms_as_element_x_y_z_spin": ["C 0.00 0.00 0.00 0.65", "O -0.07 -0.01 1.44 0.10", "Hf -1.80 1.04 0.77 -0.01", "Hf 1.27 -1.61 0.89 0.00", "Hf 1.42 0.90 -1.65 0.05", "Hf -1.23 -1.49 -1.61 0.04", "O -0.63 -2.47 0.13 0.04", "O 1.94 1.91 0.13 0.04", "O 2.70 -0.48 -0.42 0.00", "O -2.70 -0.45 -0.46 0.02", "O -0.76 2.69 0.15 0.01", "O -0.19 -0.09 -2.82 0.00"]}, "spin_on_all_atoms_by_element": {"HSE06": {"C": 0.65, "Hf": 0.11, "O": 0.25}, "DD-PBE0": {"C": 0.64, "Hf": 0.11, "O": 0.25}, "r²SCAN": {"C": 0.64, "Hf": 0.1, "O": 0.25}, "PBEsol": {"C": 0.59, "Hf": 0.13, "O": 0.29}}, "isotopes": {"¹³C": {"I": "1/2", "γ/2π_MHz/T": 10.708, "natural_abundance_percent": 1.07, "tests_on_radicals": {"with s-like spin": {"all_electron_a_in_HSE06_MHz": 288, "VASP's_error_percent": {"HSE06": 1, "r²SCAN": 9, "PBEsol": 5}}, "with pure p spin": {"all_electron_a_in_HSE06_MHz": 83.2, "VASP's_error_percent": {"HSE06": 5, "r²SCAN": 40, "PBEsol": 19}}, "VASP's_error_in_b_in_HSE06_percent": 3}}, "¹⁷⁷Hf": {"I": "7/2", "γ/2π_MHz/T": 1.728, "Q_barn": 3.37, "natural_abundance_percent": 18.6, "tests_on_radicals": {"with pure d spin": "none", "with s-like spin": {"all_electron_a_in_HSE06_MHz": 511, "VASP's_error_percent": {"HSE06": 10, "r²SCAN": 10, "PBEsol": 12}}, "VASP's_error_in_b_in_HSE06_percent": -7}}, "¹⁷O": {"I": "5/2", "γ/2π_MHz/T": -5.774, "Q_barn": -0.0256, "natural_abundance_percent": 0.038, "tests_on_radicals": {"with s-like spin": {"all_electron_a_in_HSE06_MHz": -275, "VASP's_error_percent": {"HSE06": 3, "r²SCAN": 15, "PBEsol": 6}}, "with pure p spin": {"all_electron_a_in_HSE06_MHz": -58.8, "VASP's_error_percent": {"HSE06": 5, "r²SCAN": 69, "PBEsol": 19}}, "VASP's_error_in_b_in_HSE06_percent": 2}}}, "about_the_shells": "No symmetry was imposed on the runs. The approximate point group has those of the crystal's operations that keep the nearby atoms within 0.07 Å (0.2 Å in a flexible network, if its bonds match), and the main spins and their couplings within 15%, in HSE06 or on a mesh if one was run. Spins and tensors are averaged over it, since the supercell and its k-point often have less symmetry than the defect. Where they split like nuclei by more than that, the group found is too low. A shell is the nuclei of one element that lie about as far from the defect's middle and whose principal values match within about 5% of the largest, by symmetry or by chance. Its values are their mean, and its place, neighbours and axis are those of one of them. Only the defect's own atoms, those with the most spin and the most strongly coupled are given, and none that lies nearly as close to the defect's image in the next cell. The values are for one frozen structure, whose spin can be gathered on fewer atoms than ESR finds. A real centre that hops or tunnels between like distortions shows their average, and one on another of the host's sites may differ.", "approximate_point_group": "C1", "shells": [{"nucleus": "¹³C", "count": 1, "role": "the defect's own and the one with the most spin in HSE06", "place_Å": "0.00 0.00 0.00", "neighbours": "1 O at 1.44 Å and 4 Hf at 2.22 to 2.51 Å", "spin_on_each_atom": {"HSE06": 0.647, "DD-PBE0": 0.641, "r²SCAN": 0.641, "PBEsol": 0.586}, "spin_in_its_sphere_in_HSE06": {"s": 0.019, "p": 0.339}, "isotropic_a_MHz": {"HSE06": 55.1, "DD-PBE0": 52.5, "r²SCAN": 115, "PBEsol": 44.0}, "core's_part_of_a_in_HSE06_MHz": -72.6, "axial_b_MHz": {"HSE06": 63.2, "DD-PBE0": 62.8, "r²SCAN": 65.2, "PBEsol": 56.5}, "principal_values_in_HSE06_MHz": [181, -10.3, -5.78], "axis_of_b_in_HSE06": "0.62 0.79 0.00"}, {"nucleus": "¹⁷⁷Hf", "count": 1, "place_Å": "1.42 0.90 -1.65", "from_the_nearest_atom_with_the_most_spin_Å": 2.36, "neighbours": "6 O at 2.05 to 2.25 Å and 1 C at 2.36 Å", "spin_on_each_atom": {"HSE06": 0.054, "DD-PBE0": 0.054, "r²SCAN": 0.053, "PBEsol": 0.056}, "spin_in_its_sphere_in_HSE06": {"s": 0.002, "p": 0.004, "d": 0.039}, "isotropic_a_MHz": {"HSE06": 78.2, "DD-PBE0": 77.8, "r²SCAN": 72.2, "PBEsol": 72.2}, "axial_b_MHz": {"HSE06": 8.07, "DD-PBE0": 8.1, "r²SCAN": 7.44, "PBEsol": 7.81}, "principal_values_in_HSE06_MHz": [94.4, 70.8, 69.5], "axis_of_b_in_HSE06": "0.72 0.21 -0.66"}, {"nucleus": "¹⁷O", "count": 1, "place_Å": "-0.07 -0.01 1.44", "from_the_nearest_atom_with_the_most_spin_Å": 1.44, "neighbours": "1 C at 1.44 Å and 4 Hf at 2.13 to 2.74 Å", "spin_on_each_atom": {"HSE06": 0.101, "DD-PBE0": 0.102, "r²SCAN": 0.101, "PBEsol": 0.107}, "spin_in_its_sphere_in_HSE06": {"s": 0.002, "p": 0.075}, "isotropic_a_MHz": {"HSE06": -11.9, "DD-PBE0": -10.9, "r²SCAN": -22.0, "PBEsol": -5.04}, "core's_part_of_a_in_HSE06_MHz": 13.9, "axial_b_MHz": {"HSE06": -18.2, "DD-PBE0": -18.2, "r²SCAN": -17.0, "PBEsol": -17.9}, "principal_values_in_HSE06_MHz": [-48.3, 7.36, 5.24], "axis_of_b_in_HSE06": "0.62 0.78 0.13", "quadrupole_coupling_eQVzz/h_MHz": {"HSE06": -7.97, "DD-PBE0": -7.93, "r²SCAN": -7.98, "PBEsol": -7.38}, "η_in_HSE06": 0.13}, {"nucleus": "¹⁷⁷Hf", "count": 1, "place_Å": "-1.23 -1.49 -1.61", "from_the_nearest_atom_with_the_most_spin_Å": 2.51, "neighbours": "6 O at 2.02 to 2.35 Å and 1 C at 2.51 Å", "spin_on_each_atom": {"HSE06": 0.039, "DD-PBE0": 0.038, "r²SCAN": 0.037, "PBEsol": 0.039}, "spin_in_its_sphere_in_HSE06": {"s": 0.001, "p": 0.004, "d": 0.024}, "isotropic_a_MHz": {"HSE06": 28.9, "DD-PBE0": 28.4, "r²SCAN": 26.7, "PBEsol": 25.5}, "axial_b_MHz": {"HSE06": 6.93, "DD-PBE0": 6.96, "r²SCAN": 6.59, "PBEsol": 6.71}, "principal_values_in_HSE06_MHz": [42.8, 22.4, 21.5], "axis_of_b_in_HSE06": "0.54 0.70 0.47"}, {"nucleus": "¹⁷O", "count": 1, "place_Å": "-0.63 -2.47 0.13", "from_the_nearest_atom_with_the_most_spin_Å": 2.56, "neighbours": "3 Hf at 2.04 to 2.22 Å", "spin_on_each_atom": {"HSE06": 0.044, "DD-PBE0": 0.044, "r²SCAN": 0.044, "PBEsol": 0.048}, "spin_in_its_sphere_in_HSE06": {"s": 0.003, "p": 0.031}, "isotropic_a_MHz": {"HSE06": -21.0, "DD-PBE0": -20.5, "r²SCAN": -23.3, "PBEsol": -16.9}, "core's_part_of_a_in_HSE06_MHz": 4.97, "axial_b_MHz": {"HSE06": -6.62, "DD-PBE0": -6.66, "r²SCAN": -6.89, "PBEsol": -6.9}, "principal_values_in_HSE06_MHz": [-34.3, -14.5, -14.3], "axis_of_b_in_HSE06": "0.25 0.96 -0.11", "quadrupole_coupling_eQVzz/h_MHz": {"HSE06": 1.94, "DD-PBE0": 1.9, "r²SCAN": 1.78, "PBEsol": 1.66}, "η_in_HSE06": 0.14}, {"nucleus": "¹⁷O", "count": 1, "place_Å": "1.94 1.91 0.13", "from_the_nearest_atom_with_the_most_spin_Å": 2.72, "neighbours": "3 Hf at 2.04 to 2.15 Å", "spin_on_each_atom": {"HSE06": 0.035, "DD-PBE0": 0.036, "r²SCAN": 0.036, "PBEsol": 0.041}, "spin_in_its_sphere_in_HSE06": {"s": 0.001, "p": 0.024}, "isotropic_a_MHz": {"HSE06": -10.3, "DD-PBE0": -9.96, "r²SCAN": -12.5, "PBEsol": -7.56}, "core's_part_of_a_in_HSE06_MHz": 4.01, "axial_b_MHz": {"HSE06": -5.25, "DD-PBE0": -5.3, "r²SCAN": -5.56, "PBEsol": -5.72}, "principal_values_in_HSE06_MHz": [-20.8, -5.12, -5.01], "axis_of_b_in_HSE06": "0.74 0.66 -0.15", "quadrupole_coupling_eQVzz/h_MHz": {"HSE06": 1.68, "DD-PBE0": 1.63, "r²SCAN": 1.52, "PBEsol": 1.28}, "η_in_HSE06": 0.28}, {"nucleus": "¹⁷⁷Hf", "count": 1, "place_Å": "-1.57 -4.16 0.81", "from_the_nearest_atom_with_the_most_spin_Å": 4.52, "neighbours": "7 O at 2.04 to 2.25 Å", "spin_on_each_atom": {"HSE06": 0.005, "DD-PBE0": 0.005, "r²SCAN": 0.005, "PBEsol": 0.006}, "spin_in_its_sphere_in_HSE06": {"p": 0.001, "d": 0.005}, "isotropic_a_MHz": {"HSE06": 12.6, "DD-PBE0": 12.8, "r²SCAN": 13.4, "PBEsol": 13.9}, "axial_b_MHz": {"HSE06": 1.02, "DD-PBE0": 1.04, "r²SCAN": 1.02, "PBEsol": 1.22}, "principal_values_in_HSE06_MHz": [14.6, 11.6, 11.5], "axis_of_b_in_HSE06": "0.53 0.75 -0.39"}, {"nucleus": "¹⁷O", "count": 1, "place_Å": "-2.70 -0.45 -0.46", "from_the_nearest_atom_with_the_most_spin_Å": 2.78, "neighbours": "4 Hf at 2.14 to 2.22 Å", "spin_on_each_atom": {"HSE06": 0.018, "DD-PBE0": 0.018, "r²SCAN": 0.019, "PBEsol": 0.02}, "spin_in_its_sphere_in_HSE06": {"s": 0.001, "p": 0.012}, "isotropic_a_MHz": {"HSE06": -8.04, "DD-PBE0": -7.88, "r²SCAN": -9.1, "PBEsol": -6.9}, "core's_part_of_a_in_HSE06_MHz": 2.01, "axial_b_MHz": {"HSE06": -2.84, "DD-PBE0": -2.86, "r²SCAN": -3.07, "PBEsol": -2.97}, "principal_values_in_HSE06_MHz": [-13.7, -5.25, -5.14], "axis_of_b_in_HSE06": "0.93 0.10 0.35", "quadrupole_coupling_eQVzz/h_MHz": {"HSE06": -1.23, "DD-PBE0": -1.23, "r²SCAN": -1.25, "PBEsol": -1.19}, "η_in_HSE06": 0.7}], "agreement_between_methods": {"about": "Each is against HSE06. The overlap is 1 − Σ|s − s′|/Σ(|s| + |s′|) over all atoms, and is 1 where their spins are the same. The counts and the mean are over the shells above that have a principal value of 5 MHz or more in HSE06, and the mean is of the changes' sizes, in the principal value whose axis lies nearest to that of HSE06's largest. DD-PBE0 has nearly HSE06's share of exact exchange in this host, so their agreement is little test.", "DD-PBE0": {"overlap_of_the_atoms'_spins": 0.99, "shells_with_the_same_sign_of_a": "8 of 8", "same_strongest_shell": true, "mean_change_in_the_largest_principal_value_percent": 1}, "r²SCAN": {"overlap_of_the_atoms'_spins": 0.99, "shells_with_the_same_sign_of_a": "8 of 8", "same_strongest_shell": true, "mean_change_in_the_largest_principal_value_percent": 13}, "PBEsol": {"overlap_of_the_atoms'_spins": 0.94, "shells_with_the_same_sign_of_a": "8 of 8", "same_strongest_shell": true, "mean_change_in_the_largest_principal_value_percent": 10}}, "host_crystal": {"space_group": "Pca2_1", "primitive_cell_Å": ["0.0000 5.0301 0.0000", "0.0000 0.0000 5.0588", "5.2461 0.0000 0.0000"], "supercell_matrix": [[-2, 1, -1], [1, -2, -1], [-1, -2, 1]], "nearest_image_Å": 12.4}, "run_times": ["a rough start in PBEsol or PBEsol+U, an HSE06 relaxation, and the couplings in HSE06 and then in the three other methods, in VASP (144 atoms): 5,862 s on 16 vCPUs (AMD EPYC)."]}